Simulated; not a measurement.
{"formula": "CsRbCd2F6", "space_group": "P4/mmm", "property": "refractive index and optical absorption", "method": {"name": "r²SCAN by independent particles, moved to HSE06's gap, without excitons, local fields, phonons or spin–orbit coupling", "program": "dft", "known_error": "In our tests on 54 crystals with direct gaps over 1.2 eV, it missed the refractive index measured below the gap by 3% on average, while Abbe numbers were about a quarter too high, and absorption near the edge was often only half the measured."}, "notes": ["The onsets rest on HSE06's gap, which is too narrow in such halides, and leave out excitons, which lower a real edge and so take back part of that error. In our tests on five, that gap lay from 1.5 eV under the measured edge of absorption to 0.3 above it.", "The remaining notes are on the crystal's structure and ground state.", "The gap of a halide in r²SCAN is typically 25 to 35% too narrow, by our tests."], "structure": {"cell": {"a": 4.445, "c": 8.887}, "sites": [["Cs", "1a", 0, 0, 0], ["Rb", "1b", 0, 0, 0.5], ["Cd", "2h", 0.5, 0.5, 0.252], ["F", "1c", 0.5, 0.5, 0], ["F", "1d", 0.5, 0.5, 0.5], ["F", "4i", 0, 0.5, 0.257]], "relaxed_in": "r²SCAN", "starting_structure": "a calculated one, made by putting other elements into a structure from the Materials Project or the Crystallography Open Database and relaxing it with the learned potential PET-OMat"}, "values": {"refractive_index_at_long_wavelengths": 1.53, "electronic_permittivity": 2.35, "refractive_index_at_589_nm": 1.54, "birefringence_at_long_wavelengths": 0.0, "birefringence_at_589_nm": 0.0, "abbe_number": 74, "onset_of_direct_absorption_at_1_per_μm_eV": 6.9, "onset_above_band_gap_eV": 1.57, "onset_of_direct_absorption_at_10_per_μm_eV": 7.41, "direct_absorption_at_589_nm_per_μm": 0, "efficiency_of_an_ideal_solar_cell_0.5_μm_thick_by_direct_absorption_percent": 0.0}, "ground_state": {"method": "r²SCAN", "program": "dft", "energy_above_hull_meV_per_atom": 0, "magnetic_order": "none"}, "notes_on_the_results": {"notes": ["Every transition is moved up by 1.39 eV, which makes the least direct gap 6.85 eV, as in HSE06. The band gap in HSE06 is 5.33 eV, and without phonons nothing is absorbed between the two.", "The transition across r²SCAN's least direct gap, at Γ, is weak: its Kane energy 2|p|²/m is 0.27 eV, as a mean over polarisations (0.41 across c and 0.00 along c). That is summed over the 2 transitions within about 0.03 eV of the lowest. The first transition at that point whose mean Kane energy is 1 eV or more lies 0.05 eV higher.", "The polarisations' onsets lie close together: their spread, from where one reaches 1 per μm to where all do, is 0.01 eV.", "Up to 14 eV, the mean ε₂, smoothed by 0.1 eV, has peaks of 1.7 at 8.8 eV, 1.3 at 9.6 eV and 1.6 at 11.9 eV."]}, "run_times": {"this_property": ["HSE06 single point with band energies (10 atoms, 75 k-points, bands at 3 k-points): 10 s on 16 vCPUs (AMD EPYC).", "r²SCAN single point with independent-particle optics (10 atoms, 100 k-points, 50-point k-mesh for the optics, 86 bands, k·p interpolation between the k-points): 51 s on 4 vCPUs (Intel Xeon).", "r²SCAN single point with independent-particle optics (10 atoms, 100 k-points, 1 k-point for the optics, 22 empty bands): 15 s on 4 vCPUs (Intel Xeon).", "Together these used 7.1 vCPU-minutes."]}}